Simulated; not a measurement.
{"formula": "InAlN2", "space_group": "Pna2_1", "property": "point defect", "of": {"defect": "Mg on Al's site"}, "method": {"name": "HSE06 supercell at one k-point, with the atoms held where r²SCAN left them after a search in PBEsol, and corrected for its size", "program": "VASP 6.6.1, with our DFT code for the band gap and the permittivities, and pydefect 0.10.1 for the correction", "known_error": "Only two deep acceptors' levels were checked, which were 0.06 and 0.13 eV deeper than measured; it binds localised holes less deeply than our study in r²SCAN, by up to 2 eV in the widest gaps."}, "notes": ["Charges from +1 to −1 were calculated, in a supercell of 64 atoms whose images lie 10.3 Å apart. There, at one mean-value k-point, away from Γ, VASP relaxed eight defect structures with PBEsol, and then, with r²SCAN, the best at each charge that the defect held. A relaxation stops, often at its first step in the second functional, once it is predicted to gain under 4 meV more in the first or 8 meV in the second, and that gain is counted. One that runs out of steps may have up to 50 meV left. The size correction (after Kumagai and Oba) uses a static permittivity of 9.7 to 11.2 by axis.", "Only the nearest neighbours are listed, so longer bonds may be left out.", "The remaining notes are on the crystal's structure and ground state.", "The gap in r²SCAN is typically 20 to 30% too narrow, by our tests."], "caution": "Some of these results are doubtful; see the notes after them.", "values": {"host_band_gap_eV": 2.78, "stable_charges": [0, -1], "further_charges_may_be_stable": true, "transition_levels": [{"charges": "0/-1", "above_valence_band_eV": 0.6, "below_conduction_band_eV": 2.18}]}, "structure": {"cell": {"a": 5.714, "b": 6.646, "c": 5.359}, "sites": [["In", "4a", 0.0908, 0.1235, 0], ["Al", "4a", 0.0761, 0.6256, 0.0028], ["N", "4a", 0.0596, 0.6032, 0.3545], ["N", "4a", 0.1042, 0.147, 0.4061]], "relaxed_in": "r²SCAN", "starting_structure": "a calculated one from the Materials Project"}, "ground_state": {"method": "r²SCAN", "program": "our DFT code", "energy_above_hull_meV_per_atom": 14, "magnetic_order": "none"}, "notes_on_the_results": {"notes": ["VASP then ran HSE06 on three of the defect's structures and on the perfect cell, with the atoms held. Those are the states that were stable in r²SCAN or might become so, and the hybrid hasn't tested any other charge. The valence-band top is the perfect cell's highest level, moved by r²SCAN's step from its k-point to the true top, and the gap of 2.8 eV is HSE06's by our DFT code.", "As the Fermi level rises through the gap, the defect's charge goes from 0 to −1. (0/−1) lies 0.60 eV above the valence-band top and 2.18 eV below the conduction-band bottom. No positive state was found to be stable in the gap (but no starting structure put a second hole into the first one's distortion).", "Counting from the valence-band top, the study from r²SCAN's energies, in the same gap, has (0/−1) at 0.72 eV. That study's energy at a charge of 0 isn't plain r²SCAN's, whose self-interaction tends to spread a carrier. The trapped hole's energy is taken from its orbital, as calculated in the same structure without that carrier.", "At a charge of −1, it has 4 N at 2.03 Å, where Al had 4 N at 1.90 Å. At a charge of 0, with one unpaired electron and 60% of the atoms' spin on one N, it has 4 N at 1.99 to 2.23 Å, where Al had 4 N at 1.90 Å.", "With self-interaction taken out, the study in r²SCAN traps a hole 0.72 eV from the valence-band top, at a charge of 0. Methods can differ by half an eV or more on such a carrier, even on one structure.", "HSE06 often makes so wide a gap too narrow, by a few tenths of an eV or, in the widest, by over 2 eV, so levels may lie further from one edge or both than is given, and one just inside the true gap may be missed."]}, "run_times": {"this_property": ["Our DFT code, r²SCAN single point (16 atoms, 48 k-points): 12 s on 4 vCPUs (Intel Xeon 6975P-C).", "Our DFT code, HSE06 single point with band energies (16 atoms, 54 k-points, bands at 2 k-points): 54 s on 16 vCPUs (AMD EPYC).", "Our DFT code, r²SCAN single point with band energies (16 atoms, 108 k-points, bands at 4 k-points): 10 s on 4 vCPUs (AMD EPYC 9R45).", "Our DFT code, r²SCAN DFPT Γ-point phonons, permittivity and Born charges with their ground state (16 atoms, 72 k-points, further k-points of its own for the field's response): 5 s on one H100 GPU.", "pydefect, finite-size charge corrections, 12 runs: 2 to 3 s each on 4 vCPUs, summing to 26 s.", "Its runs, timed or not, include those on the perfect crystal, and the semilocal search for the defect's structures."]}}